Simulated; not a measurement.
{"formula": "Dy4Te3S4", "space_group": "C2/m", "property": "orbital make-up of the electronic states", "method": {"name": "r²SCAN+rVV10, with Löwdin's projections of the states", "program": "our DFT code", "known_error": "In our tests on 61 crystals, our DFT code and VASP agreed within 0.05 eV on a centre and 1 point on a share nine times in ten, but another choice of orbitals often changes a share by 10 to 60% of itself, and typically moves a centre by 0.1 eV, or by 0.3 for an early metal's d and 0.7 for a metal's p."}, "notes": ["Our DFT code projects the states on free atoms' orbitals, made orthogonal by Löwdin's method, and our own script averages over energy, so counts and shares are approximate.", "A shell's centre is the mean energy of the middle 80% of its filled states, over all its element's atoms, and its marks are the means around their 10% and 90% points. Its count includes its share of the bonds, so a formally empty shell has one too.", "Energies are from the valence-band top, and states are counted down to −17 eV. A shell may have gaps between its marks, so its centre is a mean and needn't be a level. Weight in a distant band can pull a mark far out, and the centre too.", "The shares of the highest filled and the lowest empty state are means over any states that are degenerate with them. Those within 0.3 eV can differ, since a flatter band nearby can outweigh that state.", "The rest of the states lies in shells that aren't named, such as most elements' outer s, or in no orbital, as between the atoms. Most metals' empty p shells aren't projected on, so their neighbours' counts and shares take in part of that weight.", "The d shell of Dy is wide enough to take in part of the neighbours' states, so its weight in the filled states can be too high.", "These states are calculated without spin–orbit coupling, which would split Te 5p.", "The remaining notes are on the crystal's structure and ground state.", "Dy is calculated as trivalent, with its 4f electrons held in the core, so their moment and levels are left out. Its PAW file is pslibrary's, regenerated with an added f projector that was set by agreement with VASP.", "The gap in r²SCAN+rVV10 is typically 20 to 30% too narrow, by our tests.", "The ground state's values with spin–orbit coupling are our DFT code's without it, plus the changes that VASP finds in r²SCAN, since our DFT code can't add it with our PAW files that hold 4f electrons in the core."], "structure": {"cell": {"a": 6.693, "b": 13.771, "c": 6.68, "beta": 103.2}, "sites": [["Dy", "8j", 0.2394, 0.3394, 0.744], ["Te", "2a", 0, 0, 0], ["Te", "4i", 0.3673, 0, 0.6348], ["S", "4g", 0, 0.2824, 0], ["S", "4h", 0, 0.2113, 0.5]], "relaxed_in": "r²SCAN+rVV10", "starting_structure": "a calculated one from the Materials Project"}, "values": {"filled_shells": {"Dy 5d": {"electrons_per_atom": 1.9, "centre_eV": null, "lower_mark_eV": null, "upper_mark_eV": -0.9}, "Te 5s": {"electrons_per_atom": 1.8, "centre_eV": -10.25, "lower_mark_eV": -11.7, "upper_mark_eV": -7.8}, "Te 5p": {"electrons_per_atom": 4.4, "centre_eV": -1.82, "lower_mark_eV": -3.7, "upper_mark_eV": -0.3}, "S 3p": {"electrons_per_atom": 4.7, "centre_eV": -2.33, "lower_mark_eV": -3.7, "upper_mark_eV": -0.9}}, "shares_within_0.3_eV_of_the_valence_band_top_percent": {"Te 5p": 72, "S 3p": 15, "Dy 5d": 11, "the rest": 2}, "shares_within_0.3_eV_of_the_conduction_band_bottom_percent": {"Te 5p": 74, "Dy 5d": 17, "Te 5s": 1, "S 3p": 1, "the rest": 6}, "shares_of_the_highest_filled_state_percent": {"Te 5p": 79, "S 3p": 12, "Dy 5d": 7, "Te 5s": 1, "the rest": 1}, "shares_of_the_lowest_empty_state_percent": {"Te 5p": 69, "Dy 5d": 22, "S 3p": 1, "Te 5s": 1, "the rest": 7}}, "ground_state": {"method": "r²SCAN+rVV10", "program": "our DFT code", "energy_above_hull_meV_per_atom": 0, "magnetic_order_without_4f_moments": "none"}, "notes_on_the_results": {"notes": ["Part of Dy 5d lies far down, among the s bands, which pull its lower mark down to −11.2 eV, and can pull its centre too, which comes out at −3.28 eV, so neither is given as a value."]}, "run_times": {"this_property": ["Our DFT code, r²SCAN+rVV10 single point with density of states (11 atoms, 100 k-points, 900-point k-mesh for the density of states): 66 s on 16 vCPUs (AMD EPYC)."]}}